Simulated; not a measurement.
{"formula": "Rb2SrCaF6", "space_group": "P2_1/c", "property": "spin–orbit splittings at the band edges", "method": {"name": "r²SCAN with spin–orbit coupling", "program": "dft", "known_error": "In our tests on 11 semiconductors with no atom heavier than tellurium, r²SCAN's split-off energies were typically 5% under the measured ones (in Carrier and Wei, arXiv:cond-mat/0403409), while its gaps are usually too narrow, and its spin splittings have had only one test against measurement (Sakano et al., arXiv:1205.3005)."}, "notes": ["The bands, and so the gap, were made self-consistent with spin–orbit coupling, with no atom moved.", "The crystal has an inversion, which with time reversal keeps every level twofold, so no band's spins are split.", "Coordinates of k are in the reciprocal axes of the conventional cell.", "The remaining notes are on the crystal's structure and ground state.", "The gap of a halide in r²SCAN is typically 25 to 35% too narrow, by our tests."], "values": {"r²SCAN_gap_without_the_coupling_eV": 7.28, "r²SCAN_gap_with_the_coupling_eV": 7.28, "valence_top_at": "near k = (0.5, 0.42, −0.33)", "conduction_bottom_at": "Γ", "valence_spin_splitting_meV": 0, "valence_spin_splitting_coefficient_α_eV_Å": 0, "conduction_spin_splitting_meV": 0, "conduction_spin_splitting_coefficient_α_eV_Å": 0}, "structure": {"cell": {"a": 6.411, "b": 6.457, "c": 11.106, "beta": 125.1}, "sites": [["Rb", "4e", 0.2577, 0.0316, 0.7504], ["Sr", "2a", 0, 0, 0], ["Ca", "2d", 0.5, 0, 0.5], ["F", "4e", 0.1888, 0.02, 0.2582], ["F", "4e", 0.2593, 0.7075, 0.0363], ["F", "4e", 0.3314, 0.2226, 0.0375]], "relaxed_in": "r²SCAN", "starting_structure": "a calculated one from the Alexandria database"}, "ground_state": {"method": "r²SCAN", "program": "dft", "energy_above_hull_meV_per_atom": 24, "magnetic_order": "none"}, "notes_on_the_results": {"notes": ["Without the coupling, neither edge is a threefold level that lies clear of the other bands, so no split-off energy is given."]}, "run_times": {"this_property": ["r²SCAN+SOC single point with band energies (20 atoms, 24 k-points, with a search for the band edges over many further k-points): 13 s on 16 vCPUs (AMD EPYC)."]}}